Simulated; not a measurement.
{"layers_of": "chd", "formula": "C6H8", "series": "Only the coverage changes.", "abbreviations": {"chd": "1,3-cyclohexadiene, C6H8"}, "face": "RuAl(100)", "about": "Part of a network of reactions for the thermal atomic layer deposition of RuAl on itself. The slab was cut from the crystal at rev-vdW-DF2's lattice (a = 2.993 Å), and is 8.8 Å thick, with its lowest 57% of atoms held and Al outermost. In rev-vdW-DF2 it had the lowest surface energy of 8 endings of 5 low-index faces that aren't polar, each in its smallest cell, at chemical potentials midway between those of the film's equilibria with its two neighbouring solids. In rev-vdW-DF2's tests of this slab with Cl, CO and an adatom, a finer k-mesh than the energies' moved an energy of adsorption by up to 0.02 eV (0.9%), a wider cell (where the site was the same) by 0.02 eV (0.9%), and more held layers by 0.02 eV (1.2%), where the percentages are of those energies' mean size.", "method": "Plane-wave PAW DFT in our DFT code. rev-vdW-DF2 made the structures and vibrations, from starts that learned potentials proposed, and r²SCAN+rVV10, optB88-vdW and RPBE are single points on those structures. optB88-vdW is close kin to rev-vdW-DF2, so their agreement shows little. RPBE has no dispersion, so it binds large fragments too weakly, to the slab and to each other. A star marks what is adsorbed. Energies are electronic, with no zero-point energy unless they say so. PET-MAD ran with D3 dispersion. The slab is Al48Ru36, with its lowest 48 atoms held, in a cell of 1.07 nm² by 27.5 Å, with a dipole correction. Its k-mesh is 2×2 shifted for structures and 3×3 for energies, which are extrapolated from a Gaussian smearing of 0.2 eV. Each energy had a search for lower electronic states. rev-vdW-DF2's also tested for a magnet, and the other methods have spin only where it found one. Each layer is the lowest that was found with every copy whole and touching the slab, and with no atom of the slab over about 1.8 Å from its site. It has to repeat with the cell, so an order that doesn't fit is missed. Copies may not come within bonding distance, of about 1.25 single bonds, except by metal, Si or B atoms, or as bare P. Nothing here tests a layer against breaking up, or against a compound of the film. The cell holds only a few copies, and some counts can't pack evenly in it. So where the binding jumps, and by how much, depends on the cell as well as on the ligand. ", "known_errors": ["Against 9 binding energies of H, O and small molecules on Ru, Rh and Ir, derived from measurements, the mean absolute error was 0.33 eV (29% of the mean size) in rev-vdW-DF2, 0.49 (43%) in r²SCAN+rVV10, 0.33 (29%) in optB88-vdW and 0.29 (25%) in RPBE. In rev-vdW-DF2, all of them were too strong. RPBE's error is mostly that of NH₃ and two alkanes, which it binds too weakly or not at all. In rev-vdW-DF2, 7 differences between them of over 0.2 eV (0.61 on average) were 25% off, and 100% had the right sign. So rev-vdW-DF2 missed our pass mark (0.2 eV and 25%, with differences under 50% off and 85% right in sign). Trends between faces are barely tested. No measured case had a halogen, a precursor or a large ligand, or was on Mo or a compound.", "Against the 7 densest layers seen in vacuum on Ru and Rh, the mean absolute error was 0.10 of a layer (17% of the mean size) in rev-vdW-DF2, 0.14 (23%) in r²SCAN+rVV10, 0.10 (17%) in optB88-vdW and 0.08 (14%) in RPBE. Ours end where one more molecule binds by under 30 kT, partly at assumed temperatures, and Cl's and Br's were 56% and 31% too dense in rev-vdW-DF2, though slow sticking may limit the measured ones. Against 2 measured falls of binding with coverage on Ru, the mean absolute error was 0.18 eV (41% of the mean size) in rev-vdW-DF2, 0.15 (34%) in r²SCAN+rVV10, 0.18 (40%) in optB88-vdW and 0.07 (16%) in RPBE. So rev-vdW-DF2 met our pass mark (20% in the layers, and 0.2 eV and 50% in the falls). No measured case was of a large ligand, or on Mo or a compound.", "For 42 random fragments and faces, a search twice as long from another seed differed by 0.010 eV a copy on average over 216 counts (4% of their mean change with coverage), and 0.24 at worst, where no atom of the slab had moved by over 0.8 Å. Where one had, it was 0.037 eV a copy on average over 69 counts (11% of their mean change with coverage), and 0.23 at worst.", "In 54 random cases with no spin in the narrower cells, VASP's r²SCAN+rVV10 gave the changes in a copy's mean energy with coverage within 0.011 eV of this program's on average (2.4% of their mean size), and 0.05 eV at worst."], "search": "At each count the learned potential PET-MAD began 80 to 96 relaxations, of ordered and random arrangements and of changes to the lowest. Another learned potential also ranked the lowest, with short anneals. DFT relaxed up to 4 of each count, and a lower one may exist.", "reaction": "chd(g) → chd*", "how_to_read": "A further copy's energy is the mean for those added since the row before. Structures have z from the clean slab's highest atom, and leave out H. Distances between copies leave out H.", "clean_face_in_rev-vdW-DF2": {"sides_Å": [[10.79, 0.0], [-4.15, 9.96]], "repeats_of_its_smallest_cell": 12, "work_function_eV": 3.36, "highest_atoms_Å": "Ru 2.91 7.06 -1.26; Ru 5.40 5.40 -1.26; Ru 7.89 3.74 -1.26; Ru -1.25 6.23 -1.26; Ru 1.25 4.57 -1.26; Ru 3.74 2.91 -1.26; Ru 6.23 1.25 -1.26; Ru 4.57 9.55 -1.26; Ru -0.42 2.08 -1.26; Ru 2.08 0.42 -1.26; Ru 0.42 8.72 -1.26; Ru 7.06 7.89 -1.26; Al 2.49 9.13 0.00; Al 4.98 7.47 0.00; Al 7.47 5.81 0.00; Al -1.66 8.30 0.00; Al 0.83 6.64 0.00; Al 3.32 4.98 0.00; Al 5.81 3.32 0.00; Al 8.30 1.66 0.00; Al -0.83 4.15 0.00; Al 1.66 2.49 0.00; Al 4.15 0.83 0.00; Al 0.00 0.00 0.00"}, "layers": [{"copies": 1, "per_nm²": 0.9, "each_further_copy_eV": {"rev-vdW-DF2": -1.75, "r²SCAN+rVV10": -1.69, "optB88-vdW": -1.82, "RPBE": -0.72, "range": "1.10 eV, 74% of their mean size (0.13 eV without RPBE)", "signs": "agree"}, "in_rev-vdW-DF2": {"copies_by_their_bonds": {"C to 1 Al (×3)": 1}, "bonds_to_the_slab_Å": {"C–Al": "2.09 to 2.40"}, "mean_bader_charge_e": -1.58, "work_function_eV": 3.47, "largest_move_of_a_slab_atom_Å": 0.29, "structure_Å": "C 3.69 0.10 2.34; C 3.26 1.41 2.42; C 1.86 1.82 2.30; C 0.86 0.72 2.70; C 1.47 -0.64 3.09; C 2.71 -1.03 2.27"}}, {"copies": 2, "per_nm²": 1.9, "each_further_copy_eV": {"rev-vdW-DF2": -1.82, "r²SCAN+rVV10": -1.8, "optB88-vdW": -1.92, "RPBE": -0.52, "range": "1.40 eV, 92% of their mean size (0.12 eV without RPBE)", "signs": "agree"}, "mean_of_all_copies_eV": {"rev-vdW-DF2": -1.79, "r²SCAN+rVV10": -1.74, "optB88-vdW": -1.87, "RPBE": -0.62}, "in_rev-vdW-DF2": {"copies_by_their_bonds": {"C to 1 Al (×3); H to 1 Al": 2}, "bonds_to_the_slab_Å": {"C–Al": "2.09 to 2.40", "H–Al": "2.02 to 2.03"}, "to_the_nearest_other_copy_Å": "3.70", "mean_bader_charge_e": -1.56, "work_function_eV": 3.54, "largest_move_of_a_slab_atom_Å": 0.28, "structure_Å": "C 6.29 4.01 2.33; C 6.76 2.71 2.42; C 8.16 2.34 2.29; C 9.14 3.45 2.69; C 8.50 4.80 3.08; C 7.24 5.16 2.27; C 3.67 0.14 2.33; C 3.20 1.44 2.42; C 1.80 1.81 2.29; C 0.82 0.70 2.69; C 1.46 -0.65 3.08; C 2.72 -1.01 2.27"}}, {"copies": 3, "per_nm²": 2.8, "each_further_copy_eV": {"rev-vdW-DF2": -1.79, "r²SCAN+rVV10": -1.82, "optB88-vdW": -1.9, "RPBE": -0.13, "range": "1.77 eV, 126% of their mean size (0.11 eV without RPBE)", "signs": "agree"}, "mean_of_all_copies_eV": {"rev-vdW-DF2": -1.79, "r²SCAN+rVV10": -1.77, "optB88-vdW": -1.88, "RPBE": -0.46}, "in_rev-vdW-DF2": {"copies_by_their_bonds": {"C to 1 Al (×4)": 3}, "bonds_to_the_slab_Å": {"C–Al": "2.09 to 2.52"}, "to_the_nearest_other_copy_Å": "3.45", "mean_bader_charge_e": -1.54, "work_function_eV": 3.65, "largest_move_of_a_slab_atom_Å": 0.25, "structure_Å": "C 2.85 4.22 2.31; C 2.45 5.54 2.37; C 1.05 5.97 2.28; C 0.04 4.89 2.70; C 0.63 3.51 3.06; C 1.87 3.11 2.25; C 8.66 7.54 2.31; C 8.26 8.86 2.37; C 6.86 9.29 2.28; C 5.85 8.21 2.70; C 6.44 6.83 3.06; C 7.68 6.43 2.25; C 7.83 0.90 2.31; C 7.43 2.22 2.37; C 6.03 2.65 2.28; C 5.02 1.57 2.70; C 5.61 0.19 3.06; C 6.85 -0.21 2.25"}}, {"copies": 4, "per_nm²": 3.7, "each_further_copy_eV": {"rev-vdW-DF2": 1.65, "r²SCAN+rVV10": 1.87, "optB88-vdW": 1.41, "RPBE": 2.94, "range": "1.53 eV, 78% of their mean size (0.46 eV without RPBE)", "signs": "agree"}, "mean_of_all_copies_eV": {"rev-vdW-DF2": -0.93, "r²SCAN+rVV10": -0.86, "optB88-vdW": -1.06, "RPBE": 0.39}, "in_rev-vdW-DF2": {"copies_by_their_bonds": {"C to 1 Al (×2)": 3, "C to 1 Al (×4); H to 1 Al": 1}, "bonds_to_the_slab_Å": {"C–Al": "2.02 to 2.54", "H–Al": "2.00"}, "to_the_nearest_other_copy_Å": "3.39 to 3.44", "mean_bader_charge_e": -1.39, "work_function_eV": 4.32, "largest_move_of_a_slab_atom_Å": 0.34, "structure_Å": "C 2.64 9.83 2.14; C 2.50 8.95 3.34; C 3.26 9.04 4.44; C 4.29 10.12 4.63; C 4.11 11.25 3.61; C 3.92 10.68 2.19; C -0.61 4.35 3.45; C -0.55 5.10 2.19; C 0.61 6.10 2.12; C 1.88 5.51 2.73; C 1.69 5.01 4.17; C 0.38 4.30 4.36; C 0.72 -0.46 2.25; C 0.67 0.92 2.34; C 1.83 1.78 2.24; C 3.14 1.10 2.66; C 3.03 -0.38 3.04; C 2.02 -1.18 2.21; C 5.77 6.36 2.62; C 6.79 5.43 2.07; C 6.31 3.94 2.14; C 5.28 3.68 3.25; C 5.37 4.73 4.38; C 5.11 6.07 3.76"}}, {"copies": 5, "per_nm²": 4.7, "each_further_copy_eV": {"rev-vdW-DF2": 3.86, "r²SCAN+rVV10": 4.04, "optB88-vdW": 3.79, "RPBE": 6.05, "range": "2.26 eV, 51% of their mean size (0.25 eV without RPBE)", "signs": "agree"}, "mean_of_all_copies_eV": {"rev-vdW-DF2": 0.03, "r²SCAN+rVV10": 0.12, "optB88-vdW": -0.09, "RPBE": 1.52}, "in_rev-vdW-DF2": {"copies_by_their_bonds": {"C to 1 Al (×2)": 4, "C to 1 Al (×3); C to 2 Al and 1 Ru; H to 1 Al": 1}, "bonds_to_the_slab_Å": {"C–Al": "1.96 to 2.49", "C–Ru": "2.38", "H–Al": "1.83"}, "to_the_nearest_other_copy_Å": "3.18 to 3.23", "mean_bader_charge_e": -1.48, "work_function_eV": 4.55, "largest_move_of_a_slab_atom_Å": 0.39, "structure_Å": "C 9.37 3.60 2.07; C 10.01 4.04 3.34; C 9.79 3.43 4.52; C 8.83 2.30 4.70; C 8.11 1.85 3.40; C 8.90 2.14 2.12; C 5.37 6.84 2.16; C 5.08 7.52 3.46; C 5.68 7.19 4.61; C 6.68 6.10 4.74; C 7.20 5.52 3.40; C 6.82 6.31 2.14; C 3.83 2.51 1.18; C 2.43 2.82 1.76; C 2.52 4.28 2.16; C 3.36 4.31 3.46; C 4.58 3.35 3.35; C 4.96 3.29 1.88; C 1.37 7.06 3.65; C 1.79 7.39 2.28; C 2.22 8.83 2.09; C 1.36 9.77 2.92; C 1.43 9.44 4.42; C 1.27 7.97 4.64; C -2.02 9.05 2.04; C -1.67 8.27 3.27; C -1.93 8.81 4.47; C -2.51 10.18 4.54; C -3.62 10.43 3.49; C -3.45 9.63 2.18"}}], "denser_layers": "With 6 copies DFT's relaxations left no such layer: a copy rose out of contact with the slab (4 starts). Beyond 3 in the cell further copies are unbound against chd(g) in every method, so those rows are forced packings. A real layer may saturate well before that.", "lower_structures": ["In rev-vdW-DF2, with 5 in the cell, a start in which a copy rose out of contact with the slab ended 2.73 eV a cell lower, so that layer is at best metastable."], "whether_the_methods_agree_on_further_copies": {"margin_eV": 0.05, "on_each_member's_sign": {"agree": 5, "disagree": 0}, "on_each_pair's_order": {"agree": 7, "disagree": 2, "too_close_to_tell": 1}}, "run_times": ["a search for a fragment's layers with the learned potential PET-MAD (168 atoms): 4,666 s on 16 vCPUs (AMD EPYC).", "anneals by molecular dynamics, and relaxations with a learned potential, and not DFT, 6 runs (98 to 168 atoms): 37 to 105 s each on one shared H100.", "relaxations with a learned potential, and not DFT, 6 runs (98 to 168 atoms): 1 to 5 s each on one shared H100.", "rev-vdW-DF2 relaxation of a slab in our DFT code, 23 runs (84 to 168 atoms): 28 to 748 s each on 16 vCPUs (AMD EPYC, Intel Xeon).", "rev-vdW-DF2 single point on a slab in our DFT code, with a search for lower electronic states, 7 runs (84 to 154 atoms): 16 to 322 s each on 16 vCPUs (AMD EPYC).", "r²SCAN+rVV10 single point on a slab in our DFT code, with a search for lower electronic states, 6 runs (84 to 154 atoms): 105 to 163 s each on 16 vCPUs (AMD EPYC).", "optB88-vdW single point on a slab in our DFT code, with a search for lower electronic states, 6 runs (84 to 154 atoms): 30 to 66 s each on 16 vCPUs (AMD EPYC).", "RPBE single point on a slab in our DFT code, with a search for lower electronic states, 6 runs (84 to 154 atoms): 25 to 60 s each on 16 vCPUs (AMD EPYC)."]}